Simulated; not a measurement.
{"formula": "YAg3Sc2Se6", "space_group": "C2/m", "property": "lattice thermal conductivity", "of": {"temperature_K": 600}, "method": {"name": "the phonons' Boltzmann equation with three-phonon, four-phonon and isotope scattering, and wave-like tunnelling between branches, on forces from r²SCAN", "program": "The DFT code, phono3py 4.13 and FourPhonon 1.3, with our own scripts for the force constants", "known_error": "In our tests near 300 K, some in PBEsol, crystals that were too anharmonic for this method or had imaginary modes came out at 0.3 to 4 times the measured value."}, "notes": ["Y and Sc are ordered here on sites with like surroundings, over which a real sample may mix them at random. The conductivity is the ordered model's. Scattering by disorder is left out, so the disordered alloy's may be several times lower, above all where it mixes unlike masses.", "An element's sites are numbered in the order in which the structure lists them.", "Wavevectors q are in the reciprocal axes of the conventional cell. After ≡ comes the shortest equivalent one.", "The remaining notes are on the crystal's structure and ground state.", "r²SCAN puts Cu's and Ag's filled d levels too high, so such a compound's gap is typically 0.6 to 1.1 eV too narrow, and can close."], "caution": "Some of these results are doubtful; see the notes after them.", "values": {"conductivity_W_per_m_K": null}, "structure": {"cell": {"a": 6.938, "b": 12.028, "c": 6.929, "beta": 109.3}, "sites": [["Ag", "2a", 0, 0, 0], ["Ag", "4g", 0, 0.3396, 0], ["Y", "2d", 0, 0.5, 0.5], ["Sc", "4h", 0, 0.1681, 0.5], ["Se", "4i", 0.2307, 0, 0.7355], ["Se", "8j", 0.249, 0.1733, 0.2651]], "relaxed_in": "r²SCAN", "starting_structure": "a calculated one from the Alexandria database"}, "ground_state": {"method": "r²SCAN", "program": "dft", "energy_above_hull_meV_per_atom": 42, "magnetic_order": "none"}, "notes_on_the_results": {"notes": ["The conductivity isn't settled, since in displacements as large as thermal motion's at 600 K the cubic forces are 33.8% of the harmonic ones, and we trust force constants of the lattice at rest only up to 30%. The fitted force constants give no imaginary phonon.", "Its phonons' widths are on average 55.7% of their frequencies, counting none as over 100%, where we trust this perturbation theory only up to 8%. Without four-phonon scattering, whose calculated rates are unsure once they are so high, the mean width would be 28.5%. The solution itself came to 0.37 W/(m K), as a mean over directions. That and the figures below may be far off, and count as no values. In our tests, crystals that were too anharmonic mostly came out at 0.4 to 0.9 times their measured conductivities, but CuI at 4 times. The force constants were fitted to the forces in 118 randomly displaced supercells, with Born charges found by perturbation theory with r²SCAN.", "By direction, the solution came to 0.42 W/(m K) along a, 0.42 along b and 0.28 along c, and its principal values are 0.26, 0.42 and 0.42. The lowest lies 1° from the normal to a and b.", "The heat capacity is 1.81 MJ/(m³ K). In displacements as large as classical thermal motion's, the cubic forces are 34% of the harmonic ones. The strongest bonds set that figure, which says little of a loosely held atom. Over all the modes, most of which carry little heat, the phonons' widths are on average 55.7% of their frequencies, and would be 28.5% without four-phonon scattering. Four-phonon collisions make 36% of the scattering of those that carry the heat.", "Half of the heat is carried by phonons below 169 cm⁻¹, and nine tenths below 239, in a spectrum that reaches 268. Half is carried by free paths of over 0.23 nm, in modes that hold 8.5% of the heat capacity. Half is carried by phonons that are faster than 1.5 km/s, and half by those that live longer than 0.16 ps. These medians follow whichever modes still carry the heat, so more scattering can raise them.", "By frequency, in steps of 25 cm⁻¹ from zero, the shares of the heat are 7, 4, 8, 11, 10, 4, 8, 11, 17 and 16%, with 3% above 250. By branch, counted from the lowest at each wavevector, the first 6 carry 4, 4, 1, 1, 0 and 1%, and the other 30 together 89%.", "These are the 8 modes with the largest shares of the heat on this mesh of 810 wavevectors, each with its number of equivalent wavevectors, its frequency, speed and lifetime, and their joint share: branch 1 at q = (1/9, 0, −1/9), ×2, 12 cm⁻¹, 2.1 km/s, 1.4 ps, 0.7%; branch 2 at q = (0, 1/5, 0), ×2, 13 cm⁻¹, 2.3 km/s, 1.2 ps, 0.6%; branch 1 at q = (0, 1/5, 1/9), ×4, 15 cm⁻¹, 2.0 km/s, 0.71 ps, 0.5%; branch 35 at q = (1/9, 0, 0), ×2, 224 cm⁻¹, 5.9 km/s, 0.24 ps, 0.5%; branch 2 at q = (1/9, 0, 0), ×2, 13 cm⁻¹, 2.3 km/s, 0.80 ps, 0.4%; branch 1 at q = (1/9, 0, 0), ×2, 8 cm⁻¹, 2.1 km/s, 0.85 ps, 0.4%; branch 35 at q = (1/9, 0, −1/9), ×2, 210 cm⁻¹, 5.8 km/s, 0.18 ps, 0.4%; branch 1 at q = (1/9, 1/5, −1/9), ×4, 14 cm⁻¹, 2.1 km/s, 0.41 ps, 0.3%. The modes nearest Γ also stand for the longer waves that the mesh misses, so their shares, and those of the lowest frequencies, depend on the mesh. The four-phonon rates are sampled at random, so the lifetime and share of a mode that is scattered mostly that way can be far off.", "It would be 20% higher without four-phonon scattering, the same with one isotope of each element, and the same by relaxation times. Tunnelling between modes gives 82% of it, or 0.30 W/(m K), which is left out of the shares of the heat above. In grains of 100 nm, whose walls scatter every phonon, it is 0.37 W/(m K), or 100% as much. That includes 0.30 W/(m K) of tunnelling, which was calculated again with the walls' scattering added to the modes' widths. Of the heat in those grains, tunnelling aside, half is carried below 169 cm⁻¹ and nine tenths below 239, and the lowest three branches carry 9%. With tunnelling, the conductivity within such a grain is 0.42 W/(m K) along a, 0.42 along b and 0.28 along c. Tunnelling isn't calculated again for the mean values without four-phonon scattering and with one isotope of each element, but is held at 0.30 W/(m K).", "By the fitted force constants, the lowest optical mode at Γ is 30 cm⁻¹, with 88% of its kinetic energy on Ag (64% on Ag1 and 24% on Ag2); and the lowest mode of the waves that double the cell, at the zone-boundary point q = (1, 0, 0) ≡ (0, 1, 0), is 12 cm⁻¹, with 77% of its kinetic energy on Ag (40% on Ag1 and 37% on Ag2) and 14% on Se. Under 40 cm⁻¹ the fit can be off by tens of cm⁻¹, and can hide a weak instability. A mode can be low because its atoms are heavy, so these shares needn't show which atom is held most loosely.", "At 600 K its phonons are strongly damped. Heat then also shifts their frequencies, which is left out, and can change the value by a third or more.", "In its harmonic spectrum, by frozen waves, a mode at Γ or on the zone's boundary is too soft, beside the calculation's noise, to be sure of its frequency or that it's real."]}, "run_times": {"this_property": ["Drawing of randomly displaced supercells: 1 s on 4 vCPUs (AMD EPYC).", "r²SCAN single point, 110 runs: from 8 s (36 atoms, 12 k-points) to 57 s (48 atoms, 12 k-points) on 16 vCPUs, summing to 31 min.", "r²SCAN single point, 12 runs (36 atoms): from 33 s (2×2×2 k-mesh) to 50 s (9 k-points) on 4 vCPUs (Intel Xeon), summing to 8.7 min.", "r²SCAN DFPT permittivity and Born charges with their ground state (12 atoms, 4×4×4 k-mesh, further k-points of its own for the field's response): 44 s on 16 vCPUs (AMD EPYC).", "phono3py and FourPhonon, phonon Boltzmann transport with three-phonon scattering and randomly sampled four-phonon processes, after a fit of force constants to given forces (12 atoms, 810 three-phonon q-points): 7.3 min on 16 vCPUs (Intel Xeon).", "Together these used 11 vCPU-hours."]}}